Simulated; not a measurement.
{"formula": "BaLaON", "space_group": "Pca2_1", "property": "lattice thermal conductivity", "of": {"temperature_K": 300}, "method": {"name": "the phonons' Boltzmann equation with three-phonon, four-phonon and isotope scattering, and wave-like tunnelling between branches, on forces from r²SCAN", "program": "The DFT code, phono3py 4.13 and FourPhonon 1.3, with our own scripts for the force constants", "known_error": "In our test of r²SCAN near 300 K on 44 crystals that are bonded in three dimensions, it lay typically 13% above single crystals' measured values and 50% above polycrystals', and one in ten was off by a factor of 2."}, "notes": ["The crystal is taken as perfectly ordered, and any mixing of its elements on one kind of site, as in a solid solution, would usually lower the conductivity, and greatly if their masses differ widely.", "The conductivity is a mean over directions, for the perfect lattice as it is at 0 K, whether or not that survives to this temperature.", "The force constants were fitted to the forces in 86 randomly displaced supercells, with Born charges found by perturbation theory with r²SCAN.", "The strongest bonds set the cubic forces' share, which says little of a loosely held atom.", "The carriers' medians are weighted by the heat that each mode carries, and that of the free path needn't be the product of the other two. These medians follow whichever modes still carry the heat, so more scattering can raise them.", "The carriers' speed along a direction is only its part that way, and the figures that name no direction are of the mean.", "Branches are counted from the lowest at each wavevector.", "The phonons' mesh has 441 wavevectors, and a listed mode's share of the heat is that of all its equivalent wavevectors together. The modes nearest Γ also stand for the longer waves that the mesh misses, so their shares, and those of the lowest frequencies, depend on the mesh.", "Tunnelling between branches is in the conductivity, and is left out of the shares of the heat and of the medians.", "Wavevectors q are in the reciprocal axes of the conventional cell.", "The remaining notes are on the crystal's structure and ground state.", "The gap in r²SCAN is typically 20 to 30% too narrow, by our tests."], "structure": {"cell": {"a": 7.524, "b": 8.709, "c": 5.713}, "sites": [["Ba", "4a", 0.084, 0.1315, 0], ["La", "4a", 0.0858, 0.6177, -0.0078], ["O", "4a", 0.068, 0.1403, 0.5288], ["N", "4a", 0.095, 0.6073, 0.5669]], "relaxed_in": "r²SCAN", "starting_structure": "a calculated one from the Open Quantum Materials Database"}, "values": {"conductivity_W_per_m_K": 5.6, "conductivity_by_axis_W_per_m_K": {"a": 4.8, "b": 3.5, "c": 8.6}, "isotopically_pure_conductivity_W_per_m_K": 5.7, "conductivity_in_100_nm_grains_W_per_m_K": 4.0, "conductivity_by_axis_within_one_100_nm_grain_W_per_m_K": {"a": 3.2, "b": 2.3, "c": 6.4}, "frequency_below_which_heat_is_carried_in_100_nm_grains_cm-1": {"50%": 63, "90%": 127}, "percent_of_heat_by_the_lowest_three_branches_in_100_nm_grains": 37, "lattice_thermal_diffusivity_mm2_per_s": 3.5, "isochoric_heat_capacity_MJ_per_m3_K": 1.59, "heat_carriers": {"median_free_path_nm": 25, "median_speed_km_per_s": 2.2, "median_lifetime_ps": 12, "percent_of_heat_capacity_that_carries_half_the_heat": 3.2}, "heat_carriers_along_the_best_direction": {"median_speed_km_per_s": 1.9, "median_lifetime_ps": 8.4, "percent_of_heat_capacity_that_carries_half_the_heat": 3.3}, "heat_carriers_along_the_worst_direction": {"median_speed_km_per_s": 1.5, "median_lifetime_ps": 16, "percent_of_heat_capacity_that_carries_half_the_heat": 0.74}, "frequency_below_which_heat_is_carried_cm-1": {"50%": 49, "90%": 110}, "percent_of_heat_by_frequency_cm-1": {"0 to 20": 13, "20 to 40": 27, "40 to 60": 20, "60 to 80": 16, "80 to 100": 10, "100 to 120": 5, "120 to 140": 3, "140 to 160": 1, "160 to 180": 1, "over 180": 4}, "percent_of_heat_by_branch": {"1": 11, "2": 23, "3": 16, "4": 6, "5": 5, "6": 5, "7 to 48": 33}, "modes_that_carry_the_most_heat": [{"branch": 3, "at": "q = (1/7, 0, 0)", "equivalent_wavevectors": 2, "frequency_cm-1": 27, "speed_km_per_s": 4.2, "lifetime_ps": 58, "percent_of_heat": 1.9}, {"branch": 2, "at": "q = (0, 0, 1/9)", "equivalent_wavevectors": 2, "frequency_cm-1": 17, "speed_km_per_s": 2.5, "lifetime_ps": 150, "percent_of_heat": 1.9}, {"branch": 3, "at": "q = (1/7, 0, 1/9)", "equivalent_wavevectors": 4, "frequency_cm-1": 39, "speed_km_per_s": 4.2, "lifetime_ps": 30, "percent_of_heat": 1.7}, {"branch": 2, "at": "q = (1/7, 0, 0)", "equivalent_wavevectors": 2, "frequency_cm-1": 16, "speed_km_per_s": 2.5, "lifetime_ps": 140, "percent_of_heat": 1.7}, {"branch": 2, "at": "q = (0, 1/7, 1/9)", "equivalent_wavevectors": 4, "frequency_cm-1": 18, "speed_km_per_s": 2.4, "lifetime_ps": 91, "percent_of_heat": 1.6}, {"branch": 2, "at": "q = (1/7, 1/7, 0)", "equivalent_wavevectors": 4, "frequency_cm-1": 21, "speed_km_per_s": 2.5, "lifetime_ps": 88, "percent_of_heat": 1.6}, {"branch": 3, "at": "q = (1/7, 1/7, 0)", "equivalent_wavevectors": 4, "frequency_cm-1": 34, "speed_km_per_s": 4.0, "lifetime_ps": 34, "percent_of_heat": 1.6}, {"branch": 2, "at": "q = (1/7, 1/7, 1/9)", "equivalent_wavevectors": 8, "frequency_cm-1": 20, "speed_km_per_s": 2.2, "lifetime_ps": 59, "percent_of_heat": 1.5}], "heat_capacity_weighted_anharmonic_linewidth_percent_of_frequency": 3.0, "cubic_forces_at_classical_thermal_displacements_percent_of_harmonic": 18, "four_phonon_percent_of_heat_carrying_phonons_scattering": 8, "tunnelling_percent_of_conductivity": 5}, "ground_state": {"method": "r²SCAN", "program": "dft", "energy_above_hull_meV_per_atom": 52, "magnetic_order": "none"}, "notes_on_the_results": {"notes": ["The conductivity would be 9% higher without four-phonon scattering, and 4% lower in the relaxation-time approximation.", "Our own correction for the longest sound waves, which phono3py's mesh samples poorly, gives 9% of the conductivity.", "The grains' walls are taken to scatter every phonon. The conductivity in grains includes 0.30 W/(m K) of tunnelling, which was calculated again with the walls' scattering added to the modes' widths. The values by axis within one grain include tunnelling.", "Tunnelling isn't calculated again for the mean values without four-phonon scattering and with one isotope of each element, but is held at 0.30 W/(m K).", "By the fitted force constants, the lowest optical mode at Γ is 39 cm⁻¹, moving the atoms mostly along b, with 57% of its kinetic energy on Ba and 32% on La; and the lowest mode of the waves that double the cell, at q = (0, 1/2, 0), is 24 cm⁻¹, moving the atoms mostly along a, with 67% of its kinetic energy on La and 23% on Ba. Under 40 cm⁻¹ the fit can be off by tens of cm⁻¹, and can hide a weak instability. A mode can be low because its atoms are heavy, so these shares needn't show which atom is held most loosely.", "A separate calculation of its harmonic spectrum, by frozen waves, found no imaginary mode at its own wavevectors."]}, "run_times": {"this_property": ["Drawing of randomly displaced supercells: 2 s on 4 vCPUs (AMD EPYC).", "r²SCAN single point, 90 runs: from 8 s (64 atoms, 4 k-points) to 32 s (80 atoms, 2×2×2 k-mesh) on 16 vCPUs (AMD EPYC), summing to 26 min.", "r²SCAN DFPT permittivity and Born charges with their ground state (16 atoms, 60 k-points, further k-points of its own for the field's response): 42 s on 16 vCPUs (AMD EPYC).", "phono3py and FourPhonon, phonon Boltzmann transport with three-phonon scattering and randomly sampled four-phonon processes, after a fit of force constants to given forces (16 atoms, 441 three-phonon q-points): 3.6 min on 16 vCPUs (AMD EPYC).", "Together these used 8.0 vCPU-hours."]}}